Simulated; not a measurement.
{"series": "Se on C's site in different crystals, at a charge of +2, as a scatterer of heat", "what_changes": "the host, in order of its own conductivity", "about": "These values are gathered from the members' own records, and the series may have further members that aren't given here. A pair of members is compared in the methods that have both. The methods disagree on it if two put it in opposite orders, each by more than any stated margin, and it's otherwise too close to tell if one is within that margin. Signs are counted likewise. A percentage is null where the mean size is within the margin. Agreement between methods doesn't show that they're right.", "quantities": [{"quantity": "the thermal resistivity that 1e20 defects per cm³ add at 300 K, in m K/kW", "methods_and_checks": ["Each value is from VASP's force constants in that method, our T-matrix for one defect, and phono3py's Boltzmann equation, with our own sum over the three lowest branches. HSE06 and PBEsol take part of their force constants from r²SCAN, so the three aren't independent. Scattering by free carriers is left out, and for dopants that give them the measured added resistivity is typically four times r²SCAN's. For other impurities r²SCAN's is typically off by a factor of 1.6, either way. Both missed our pass mark of 1.5. Defects nearly always lower the conductivity, so the tally of signs says little here."], "members": [{"member": "4H-SiC", "note": "It's at 2b (0.3333, 0.6667, 0.4381).", "r²SCAN": 3.59, "HSE06": 3.56, "PBEsol": 3.91}, {"member": "3C-SiC", "r²SCAN": 3.09, "HSE06": 3.09, "PBEsol": 3.57}, {"member": "diamond", "r²SCAN": 1.39, "HSE06": 1.28, "PBEsol": 1.37}], "agreement": {"all methods": {"on_each_member's_sign": {"agree": 3, "disagree": 0}, "on_each_pair's_order": {"agree": 3, "disagree": 0}}, "HSE06 against r²SCAN": {"on_each_member's_sign": {"agree": 3, "disagree": 0}, "on_each_pair's_order": {"agree": 3, "disagree": 0}, "mean_difference": -0.0467, "mean_absolute_difference_as_percent_of_the_mean_size": 1.7, "mean_absolute_difference_in_changes_between_members_as_percent_of_their_mean_size": 5.0}, "PBEsol against r²SCAN": {"on_each_member's_sign": {"agree": 3, "disagree": 0}, "on_each_pair's_order": {"agree": 3, "disagree": 0}, "mean_difference": 0.26, "mean_absolute_difference_as_percent_of_the_mean_size": 10.2, "mean_absolute_difference_in_changes_between_members_as_percent_of_their_mean_size": 22.7}}}, {"quantity": "the fall in the conductivity, as a mean over directions, at 300 K with 1e20 defects per cm³, in per cent", "methods_and_checks": ["Each value is from VASP's force constants in that method, our T-matrix for one defect, and phono3py's Boltzmann equation, with our own sum over the three lowest branches. HSE06 and PBEsol take part of their force constants from r²SCAN, so the three aren't independent. Scattering by free carriers is left out, and for dopants that give them the measured added resistivity is typically four times r²SCAN's. For other impurities r²SCAN's is typically off by a factor of 1.6, either way. Both missed our pass mark of 1.5. Defects nearly always lower the conductivity, so the tally of signs says little here."], "members": [{"member": "4H-SiC", "note": "It's at 2b (0.3333, 0.6667, 0.4381).", "r²SCAN": 59.7, "HSE06": 61.8, "PBEsol": 61.8}, {"member": "3C-SiC", "r²SCAN": 59.6, "HSE06": 61.5, "PBEsol": 62.3}, {"member": "diamond", "r²SCAN": 75.8, "HSE06": 76.3, "PBEsol": 75.3}], "agreement": {"margin": 1.0, "all methods": {"on_each_member's_sign": {"agree": 3, "disagree": 0}, "on_each_pair's_order": {"agree": 2, "disagree": 0, "too_close_to_tell": 1}}, "HSE06 against r²SCAN": {"on_each_member's_sign": {"agree": 3, "disagree": 0}, "on_each_pair's_order": {"agree": 2, "disagree": 0, "too_close_to_tell": 1}, "mean_difference": 1.5, "mean_absolute_difference_as_percent_of_the_mean_size": 2.3, "mean_absolute_difference_in_changes_between_members_as_percent_of_their_mean_size": 9.9}, "PBEsol against r²SCAN": {"on_each_member's_sign": {"agree": 3, "disagree": 0}, "on_each_pair's_order": {"agree": 2, "disagree": 0, "too_close_to_tell": 1}, "mean_difference": 1.43, "mean_absolute_difference_as_percent_of_the_mean_size": 2.7, "mean_absolute_difference_in_changes_between_members_as_percent_of_their_mean_size": 19.8}}}, {"quantity": "the guest's mean stiffness against being moved alone, as a change in per cent from that of the atom that it replaces", "methods_and_checks": ["Each value is from VASP's force constants in that method, our T-matrix for one defect, and phono3py's Boltzmann equation, with our own sum over the three lowest branches. HSE06 and PBEsol take part of their force constants from r²SCAN, so the three aren't independent. Scattering by free carriers is left out, and for dopants that give them the measured added resistivity is typically four times r²SCAN's. For other impurities r²SCAN's is typically off by a factor of 1.6, either way. Both missed our pass mark of 1.5."], "members": [{"member": "4H-SiC", "note": "It's at 2b (0.3333, 0.6667, 0.4381).", "r²SCAN": -13.0, "HSE06": -14.0, "PBEsol": -15.0}, {"member": "3C-SiC", "r²SCAN": -12.0, "HSE06": -13.0, "PBEsol": -15.0}, {"member": "diamond", "r²SCAN": 15.0, "HSE06": 12.0, "PBEsol": 12.0}], "agreement": {"margin": 2.0, "all methods": {"on_each_member's_sign": {"agree": 3, "disagree": 0}, "on_each_pair's_order": {"agree": 2, "disagree": 0, "too_close_to_tell": 1}}, "HSE06 against r²SCAN": {"on_each_member's_sign": {"agree": 3, "disagree": 0}, "on_each_pair's_order": {"agree": 2, "disagree": 0, "too_close_to_tell": 1}, "mean_difference": -1.67, "mean_absolute_difference_as_percent_of_the_mean_size": 12.5, "mean_absolute_difference_in_changes_between_members_as_percent_of_their_mean_size": 7.1}, "PBEsol against r²SCAN": {"on_each_member's_sign": {"agree": 3, "disagree": 0}, "on_each_pair's_order": {"agree": 2, "disagree": 0, "too_close_to_tell": 1}, "mean_difference": -2.67, "mean_absolute_difference_as_percent_of_the_mean_size": 20.0, "mean_absolute_difference_in_changes_between_members_as_percent_of_their_mean_size": 3.6}}}]}